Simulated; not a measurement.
{"what": "The passage of one Fe atom through monolayer 1H-MoSe₂ with one Mo vacancy.", "series": ["Metals through monolayer 1H-MoSe₂ with one Mo vacancy (the metal changes)", "Fe through openings in monolayer 1H-MoSe₂ (the opening changes)", "Fe through sheets with one metal vacancy (the sheet changes)"], "method": "Plane-wave PAW DFT in our DFT code, with a smooth cutoff about 510 eV, Gaussian smearing of 0.01 eV, a dipole correction and a search for lower electronic states at each minimum and top. Structures, and every value that names no other method, are from r²SCAN+rVV10 on Γ alone, at its own lattice constant. The values of HSE06+rVV10, rev-vdW-DF2, RPBE are single points at those structures, and not their own minima or saddles. HSE06's rVV10 has our DFT code's own fitted damping. RPBE has no dispersion. Each value under energies includes the change that r²SCAN+rVV10 gave on a Γ-centred 3×3 k-mesh. The periodic cell is neutral, with one guest, and the sheet free-standing, with no substrate, metal film or field. Energies are static, with no zero-point or thermal terms, and with collinear spin and no spin–orbit coupling.", "search": "The learned potential PET-MAD-S 1.6 proposed the structures: it dropped the atom on up to ten spots of each face (or of one, where they're alike) and put it at 16 random places in the sheet, all within 2.5 Å of the defect's middle. The minima and tops given here were then relaxed in r²SCAN+rVV10, with every atom free and the cell fixed, the tops by a climbing elastic band. The atom was also dropped into the widest channel in r²SCAN+rVV10 itself. The path is the lowest over all those hops, which may be joined through copies by symmetry. Hops that looked far lower than the highest weren't climbed. No path was tried on which the atom stays behind in place of one of the sheet's, so a lower route may exist. The landings and the path were chosen on the coarser k-mesh. In choosing the deepest minimum, one more within 0.15 eV of the lowest was also compared on the finer one.", "lab_check": "The barriers are unchecked, as we found no measured one for a metal's passage through a known opening. Against related measurements, mostly on supported sheets or bulk crystals, r²SCAN+rVV10 missed two of our marks. Taking a top under the free atom's energy plus 0.3 eV as passable, it gave 4 of 5 reported outcomes (3 of them inferred with DFT's help), but not the only one that was blocked, Au at bilayer silica. For K on graphene it gave a binding 46% (0.46 eV) stronger, and a height just over 7% lower, than those on graphite, against marks of 25% and 7%. It met our marks on 6 bond lengths in graphene's holes (1.2% off on average; 4 are EXAFS fits of N-doped carbon powders) and on adatoms' sites and magnetism (5 of 6 right, but not Co's site).", "known_errors": "The search can miss a lower path or minimum. A second one, with other random starts and twice the effort, moved 5 of 58 random cases' barriers by over 0.1 eV: one down by 0.4 eV (53%), and four up by 8 to 14%. Another learned potential led DFT to a barrier over 0.1 eV lower in 2 of 27 (by 4 to 5%), and to such a deeper minimum in 1 of 28 (by 7% of its binding). Cells about twice as large moved 10 barriers by 0.05 eV on average (1.5% of their mean, but 45% of the smallest), and their binding energies by up to 7%, though the cases that depend most on the k-mesh weren't among them. In 4 cases VASP, on the same structures, differed by up to 0.02 eV in the barrier (at most 8%) and up to 0.13 eV in the binding energy (29% of that one).", "definitions": "A minimum counts if the guest has pulled none of the sheet's atoms from its place and lies within 3.3 Å of the defect's axis, or else only where no other was found. A landing is the lowest such one that an atom dropped from that side relaxed into, which can lie within the sheet, or at which the proposed paths stopped at over 2.2 Å from the middle on that side, if the way from there has the same top. A barrier is the path's top over that landing, so it leaves out the energy to get away again afterwards. The binding energy is the free atom's and the empty sheet's, less that of the deepest minimum that counts, which needn't lie on the path. A height is over the sheet's middle plane, as that lies about the atom. The solid metal is bcc Fe.", "empty_sheet": {"cell": "Mo26Se54", "unstrained_lattice_constant_A": 3.304, "faces_are_alike": true, "widest_straight_channel_radius_to_the_nuclei_A": 1.9, "cell_moment_muB": {"r²SCAN+rVV10": 4.0, "HSE06+rVV10": 4.0, "rev-vdW-DF2": 4.0, "RPBE": 4.0}, "highest_filled_and_lowest_empty_level_from_the_upper_vacuum_eV": {"r²SCAN+rVV10": [-5.33, -4.96], "HSE06+rVV10": [-5.62, -4.79]}, "about": "This is the lowest form that was found from starts near the plain cut. One whose atoms have hopped to other sites could be lower.", "largest_move_as_the_opening_relaxed_A": 0.11}, "free_atom_moment_muB": {"r²SCAN+rVV10": 4.0, "HSE06+rVV10": 4.0, "rev-vdW-DF2": 4.0, "RPBE": 4.0}, "outcome": "From above the atom relaxes as far as it does from below, so no barrier was found on the way in. What holds it back is the depth of its minimum. In r²SCAN+rVV10 the opening holds the atom 6.4 eV more tightly than the perfect sheet does, so getting away costs more than passing.", "energies": {"barrier_from_above_eV": {"r²SCAN+rVV10": 0.0}, "binding_energy_eV": {"r²SCAN+rVV10": 8.09, "HSE06+rVV10": 7.08, "rev-vdW-DF2": 8.49, "RPBE": 7.55}, "deepest_minimum_over_the_solid_metal_eV": {"r²SCAN+rVV10": -3.21}, "deepest_minimum_over_an_adatom_on_the_perfect_sheet_eV": {"r²SCAN+rVV10": -6.42, "HSE06+rVV10": -6.35, "rev-vdW-DF2": -6.63, "RPBE": -6.38}}, "agreement": {"binding_energy": "The 4 functionals span 1.41 eV (17% of r²SCAN+rVV10's value), and agree on the sign."}, "landing_from_above": {"height_A": -0.0, "nearest_neighbours_A": {"Se": [2.41, 2.41, 2.41, 2.41, 2.44, 2.44]}, "guest_hirshfeld_moment_muB": 1.79, "guest_bader_charge_e": 0.72, "largest_move_of_a_sheet_atom_A": 0.08, "cell_moment_muB": {"r²SCAN+rVV10": 2.0, "HSE06+rVV10": 2.0, "rev-vdW-DF2": 2.0, "RPBE": 2.0}, "highest_filled_and_lowest_empty_level_from_the_upper_vacuum_eV": {"r²SCAN+rVV10": [-5.08, -4.64], "HSE06+rVV10": [-5.4, -4.56]}}, "structures": {"about": "Cartesian positions in Å, from r²SCAN+rVV10, of the guest and of 24 of the sheet's atoms about its way.", "cell": [[14.866, 8.583, 0.0], [-14.866, 8.583, 0.0], [0.0, 0.0, 17.0]], "empty": ["Mo 3.31 0.01 0.00", "Se -3.25 1.88 1.64", "Se -3.25 1.88 -1.64", "Se 1.57 -0.91 1.59", "Se 1.57 -0.91 -1.59", "Mo -1.61 2.92 0.00", "Se 0.03 1.91 1.59", "Se 0.03 1.91 -1.59", "Se -1.64 4.80 1.67", "Se -1.64 4.80 -1.67", "Mo 1.69 2.92 0.00", "Se 3.31 1.91 1.66", "Se 3.31 1.91 -1.66", "Se 1.66 4.81 1.67", "Se 1.66 4.81 -1.67", "Mo -1.68 -2.93 0.00", "Se 0.00 -3.82 1.66", "Se 0.00 -3.82 -1.66", "Mo 1.65 -2.88 0.00", "Se -4.98 -0.98 1.67", "Se -4.98 -0.98 -1.67", "Mo -3.33 -0.07 0.00", "Se -1.64 -0.98 1.59", "Se -1.64 -0.98 -1.59"], "landing_from_above": ["Fe -0.11 0.06 0.00", "Mo 3.33 0.04 0.00", "Se -3.29 1.90 1.65", "Se -3.29 1.90 -1.65", "Se 1.52 -0.88 1.54", "Se 1.52 -0.88 -1.54", "Mo -1.64 2.89 0.00", "Se 0.02 1.87 1.59", "Se 0.02 1.87 -1.59", "Se -1.64 4.78 1.67", "Se -1.64 4.78 -1.67", "Mo 1.72 2.90 0.00", "Se 3.33 1.92 1.67", "Se 3.33 1.92 -1.67", "Se 1.66 4.78 1.67", "Se 1.66 4.78 -1.67", "Mo -1.65 -2.93 0.00", "Se 0.00 -3.84 1.67", "Se 0.00 -3.84 -1.67", "Mo 1.63 -2.91 0.00", "Se -4.96 -0.97 1.67", "Se -4.96 -0.97 -1.67", "Mo -3.33 -0.02 0.00", "Se -1.61 -0.95 1.59", "Se -1.61 -0.95 -1.59"]}, "run_times": ["relaxation with r²SCAN+rVV10 in our DFT code (3 atoms): 7 s on 8 vCPUs (AMD EPYC).", "starting structures, relaxed by the learned potential PET-MAD-S 1.6 (80 atoms): 45 s on 4 vCPUs (AMD EPYC).", "r²SCAN+rVV10 relaxations in our DFT code, with searches for lower electronic states, 26 runs (80 to 81 atoms): 198 to 1,972 s each on 16 vCPUs (AMD EPYC, AMD EPYC 9755).", "a search for resting places and paths, by the learned potential PET-MAD-S 1.6 (81 atoms): 222 s on 8 vCPUs (AMD EPYC).", "single points in our DFT code, with searches for lower electronic states, by r²SCAN+rVV10, rev-vdW-DF2, RPBE, 4 runs (1 to 81 atoms): 396 to 3,119 s each on 16 vCPUs (AMD EPYC, AMD EPYC 9755, Intel Xeon).", "HSE06+rVV10 single point in our DFT code, started from r²SCAN+rVV10's, with searches for lower electronic states (81 atoms): 81 s on one H100.", "HSE06+rVV10 single point in our DFT code, started from r²SCAN+rVV10's, with searches for lower electronic states, 2 runs (1 to 80 atoms): 28 to 77 s each on one H200.", "r²SCAN+rVV10 relaxation of the solid metal in our DFT code (1 atoms): 9 s on 8 vCPUs (AMD EPYC)."]}